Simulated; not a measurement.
{"formula": "EuNbO4", "space_group": "I4_1/a", "property": "magnetic ground state among collinear orders", "method": {"name": "r²SCAN", "program": "dft", "known_error": "On compounds whose moments are Eu's in our tests, it told rightly whether a magnet has a net moment or is an antiferromagnet in 40 of 65, gave a net moment to 25 of the 51 antiferromagnets, and gave moments to all 6 that have no magnetic order. Its competing phases and elements may have used any of our builds. Put on one zero, their energies agreed within 0.13 meV per atom in nine of ten, but about one magnetic run in fifty ended in another state."}, "notes": ["The moments are spins alone, and a site's is that within a sphere whose radius is about 0.4 of its atom's shortest bond.", "r²SCAN puts Eu's filled 4f levels too high, which narrows the gap of a compound of divalent Eu or closes it, and its volume can be 5% too small. It also binds trivalent Eu too weakly, by about 0.6 eV for each Eu atom beyond its usual error, in our test against measurement.", "Beside the open 4f shell of trivalent Ce, Eu or Yb, the gap in r²SCAN usually opens at the 4f levels, and was 4 to 8 times too narrow in our tests on five oxides."], "caution": "Some of these results are doubtful; see the notes after them.", "structure": {"origin_choice": 2, "cell": {"a": 5.27, "c": 11.118}, "sites": [["Eu", "4a", 0, 0.25, 0.125], ["Nb", "4b", 0, 0.25, 0.625], ["O", "16f", 0.174, 0.0048, 0.7149]], "relaxed_in": "r²SCAN", "starting_structure": "a guess, made by putting other elements into another crystal's structure, and relaxing or resizing it with learned potentials"}, "values": {"magnetic_order": "ferromagnetic", "kind_of_order_is_decided_in_this_method": false, "net_moment_μB_per_formula_unit": 6.0, "magnetisation_T": 0.91, "site_moments_μB": {"Eu": 5.97}, "list_of_orders": [{"order": "spins opposed in all of the Eu–Eu pairs at 3.83 Å and none at 5.27 Å", "energy_meV_per_magnetic_atom": -0.1}, {"order": "parallel spins", "energy_meV_per_magnetic_atom": 0}, {"order": "spins opposed in 3/4 of the Eu–Eu pairs at 3.83 Å and half at 5.27 Å", "energy_meV_per_magnetic_atom": 0.1}, {"order": "spins opposed in half of the Eu–Eu pairs at 3.83 Å and none at 5.27 Å", "energy_meV_per_magnetic_atom": 0.2}]}, "ground_state": {"method": "r²SCAN", "program": "dft", "energy_above_hull_meV_per_atom": 0}, "notes_on_the_results": {"notes": ["By their coarse meshes of k-points, the list's energies can be several meV off.", "The lowest orders that were compared lie within 1 meV per magnetic atom of each other, so in this method the crystal would order only below about 10 K, if at all, unless other pairs of spins couple more strongly.", "Its Eu has a moment of about 6 μB, which marks it as trivalent, or nearly so. The real trivalent ion has no moment in its ground state, since its orbital moment, which is left out here, cancels its spin. r²SCAN also puts its one empty majority-spin 4f level at or just above the Fermi level, which closes any real gap or makes it far too narrow.", "The magnetic order is undecided, since the lowest states are too close to rank with confidence. One of them has opposed spins and no net moment, and the values are for another.", "No state is clearly lower than this one, of those found from six collinear starts. The list's distances and energies, per Eu, are from rougher runs with fewer k-points, on the structure relaxed from parallel spins. With the full k-points, and relaxed only where that promised a gain, the best other state lies 0.1 meV per Eu lower. That is so slight that parallel spins are shown by convention. The gap depends on the order: in r²SCAN and on the same k-points, another state, with opposed spins and no net moment, has a gap that is 0.13 eV wider. The list leaves out further states, from +0.3 up."]}}